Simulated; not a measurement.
{"formula": "LiBa2ReN4", "space_group": "P2_1/m", "property": "point defect", "of": {"defect": "O on N's site", "site": ["N", "2e", 0.3727, 0.25, 0.0337]}, "method": {"name": "r²SCAN supercell at one k-point, searched from several starting structures in PBEsol, relaxed in VASP, given its energies by single points in our DFT code, corrected for its size, and set against HSE06's band edges", "program": "VASP 6.6.1 for the supercells' structures, with our DFT code for their energies, our DFT code for the band edges and the permittivity, and pydefect 0.10.1 for the correction", "known_error": "Twenty donors' levels were 0.15 eV from measured ones on average, but the seven deeper than 0.1 eV were 0.4 off and the worst 1.4; formation energies were 0.5 eV off for Schottky and Frenkel pairs, nearly all in halides, and a like calculation of neutral oxygen vacancies was 0.8 eV off. All those tests but the oxygen vacancies' had VASP's energies for the supercells, and not our DFT code's. The cells weren't relaxed again in our DFT code, which would usually change the energies only slightly."}, "notes": ["Charges from +1 to −1 were calculated, in a supercell of 64 atoms whose images lie 10.1 Å apart. There, at one mean-value k-point, away from Γ, VASP relaxed twelve defect structures with PBEsol, and then, with r²SCAN, the best at each charge that the defect held. A relaxation stops, often at its first step in the second functional, once it is predicted to gain under 4 meV more in the first or 8 meV in the second, and that gain is counted. One that runs out of steps may have up to 50 meV left. The size correction (after Kumagai and Oba) uses a static permittivity of 12.5 to 14.1 by axis. Of three sites it is on the one that is lowest at a charge of +1, by 0.12 and 0.18 eV in PBEsol. Its other charges were started only there, and on another site its levels may differ.", "The remaining notes are on the crystal's structure and ground state.", "The gap in r²SCAN is typically 20 to 30% too narrow, by our tests."], "caution": "Some of these results are doubtful; see the notes after them.", "structure": {"cell": {"a": 6.54, "b": 6.002, "c": 7.485, "beta": 109.71}, "sites": [["Li", "2e", 0.15, 0.25, 0.3644], ["Ba", "2e", 0.6912, 0.25, 0.4217], ["Ba", "2e", 0.7647, 0.25, 0.946], ["Re", "2e", 0.2073, 0.25, 0.7861], ["N", "2e", 0.3727, 0.25, 0.0337], ["N", "2e", 0.3793, 0.25, 0.6343], ["N", "4f", 0.032, 0.0077, 0.7347]], "relaxed_in": "r²SCAN", "starting_structure": "a calculated one from the Materials Project"}, "values": {"host_band_gap_eV": 2.82, "stable_charges": [1, 0], "further_charges_may_be_stable": true, "transition_levels": [{"charges": "+1/0", "above_valence_band_eV": null, "below_conduction_band_eV": null}], "formation_energy_with_fermi_level_at_valence_band_top_eV": {"+1": -1.58, "0": null, "-1": 4.27}, "formation_energy_with_fermi_level_in_mid_gap_eV": -0.17, "growth_for_these_energies": {"favours_the_defect": "most", "chemical_potentials_from_elements_at_0_K_eV": {"O": -4.04, "N": -1.03}, "in_equilibrium_with": ["N₂ gas at 1000 K and 1 bar", "elemental Re", "solid BaO from the Materials Project", "solid Li₂O from the Materials Project"]}, "unpaired_electrons": {"+1": 0, "0": 1}}, "ground_state": {"method": "r²SCAN", "program": "our DFT code", "energy_above_hull_meV_per_atom": 0, "magnetic_order": "none"}, "notes_on_the_results": {"notes": ["Aligned by the mean electrostatic potential, HSE06's valence-band top lies 0.46 eV below r²SCAN's, and its conduction-band bottom 0.23 eV above r²SCAN's, whose gap is 2.13 eV with the supercell's settings. These values leave out spin–orbit coupling, which hardly changes the ground state's gap. Unless it is said below, a deep level stays put while those edges move, so its depth changes by that edge's shift.", "The formation energies and levels are from single points in our DFT code with r²SCAN, at the same k-point, on the structures that VASP relaxed: the perfect cell's and the defect's at charges of +1 and −1, and also as the trapped electron distorts it. The elements' energies are our DFT code's too, as the chemical potentials are. The structures, the spins, the orbitals that decide which states count and the relaxation that follows a capture are VASP's. So are r²SCAN's own gap and band edges above.", "It isn't known whether the defect can turn negative.", "At a charge of +1, it has 1 Re at 1.84 Å, where N had 1 Re at 1.80 Å. At a charge of 0 the defect has the localised electron. 45% of its orbital is on one Re, with 6% on one N nearby. The Re's 3 bonds to N, of 1.79 to 1.82 Å, lengthen by 0.03 Å, and its bond to O, of 1.84 Å, lengthens by 0.05 Å.", "At a charge of −1 it or the atoms near it can rearrange, but the best such structure that was found misses being stable by 0.61 eV where it comes nearest: it has 1 Li at 1.87 Å and 2 Ba at 2.45 to 2.71 Å, where N had 1 Re at 1.80 Å (of which 1 Re is now 3.35 Å away), and lies 1.1 Å off the site.", "The following capture's numbers are only for information, and aren't settled, since the energy of one of its two charges isn't. At a charge of 0 the defect can capture a hole from the valence-band top, which frees 2.42 eV. The atoms then move, by 1.9 amu^½ Å in mass-weighted distance, and give 0.52 eV to phonons, so the emission peaks at 1.90 eV. Of that relaxation, 0.21 eV is the correction for the cell's size, mostly for the ions' polarisation beyond it. The motion and its forces are only those within the cell. By the forces that set off that motion, the phonons' mean energy is 81 meV, and so the Huang–Rhys factor is 6.4. That makes the band 0.48 eV wide at half its height in the cold, and 0.51 eV at 300 K. The two states' parabolas cross 1.7 eV up, which is the classical barrier to capture without light. Any error in HSE06's gap passes into these energies.", "At a charge of −1 the extra electrons spread widely from each of the search's usual starting structures that settled in PBEsol, whose conduction band lies too low. So three distorted starting structures were relaxed again at a k-point where that band lies 0.49 eV higher. The lowest structure that kept those electrons localised was relaxed in r²SCAN at the usual k-point, and kept them there too.", "At a charge of 0 the electron is loosely trapped. In our tests such ones came out up to 1.1 eV deeper than in HSE06, so that charge's energy and levels aren't settled.", "These numbers aren't settled, and are only for information. With the Fermi level at the valence-band top, the formation energy came out at 0.84 eV at a charge of 0. A localised carrier's energy is from an orbital of the distorted cell without it, and moves with its band edge from r²SCAN to HSE06. Counted from the valence-band top, the runs put the level (+1/0) at 2.42 eV.", "N₂ and O₂ are taken as no richer than at 1000 K and 1 bar, and all else is at 0 K. With the Fermi level less than 1.58 eV above the valence-band top its energy is below zero, so it would form until it had pushed the Fermi level back.", "Only the nearest neighbours are listed, so longer bonds may be left out. HSE06 often makes so wide a gap too narrow, by a few tenths of an eV or, in the widest, by over 2 eV, so levels may lie further from one edge or both than is given, and one just inside the true gap may be missed. The edges' error also passes into the formation energies of charged states, and of those with a shallow or localised carrier."]}, "run_times": {"this_property": ["Our DFT code, r²SCAN single point (16 atoms, 36 k-points): 10 s on 4 vCPUs (AMD EPYC).", "Our DFT code, HSE06 single point with band energies (16 atoms, 36 k-points, bands at 2 k-points): 1.7 min on 16 vCPUs (AMD EPYC).", "Our DFT code, r²SCAN single point with band energies (16 atoms, 80 k-points, bands at 4 k-points): 13 s on 4 vCPUs (AMD EPYC).", "Our DFT code, r²SCAN DFPT Γ-point phonons, permittivity and Born charges with their ground state (16 atoms, 60 k-points, further k-points of its own for the field's response): 42 s on 16 vCPUs (AMD EPYC).", "pydefect, finite-size charge corrections, 16 runs: 2 to 6 s each on 4 vCPUs (Intel Xeon), summing to 38 s.", "Our DFT code, r²SCAN single point, 4 runs (64 atoms, 1 k-point): from 25 s (charged cell) to 55 s on 4 vCPUs (Intel Xeon), summing to 2.2 min.", "Our DFT code, r²SCAN single point with band energies (16 atoms, 80 k-points, bands at 14 k-points): 26 s on 4 vCPUs (Intel Xeon).", "Its runs, timed or not, include those on the perfect crystal, and any on an element, but not those behind its hull of competing phases."]}}